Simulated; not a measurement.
{"formula": "CsNbB2O6", "space_group": "Pmn2_1", "property": "effective masses", "method": {"name": "r²SCAN without spin–orbit coupling or phonons, as the bare bands' conductivity masses, averaged over each edge's carriers at 300 K", "program": "The DFT code and BoltzTraP2 26.3.1", "known_error": "In our tests against HSE06 with spin–orbit coupling, r²SCAN's mean masses were 8% off for the electrons of 12 semiconductors and 13% off for the holes of nine, which were mostly too light."}, "notes": ["A carrier's mass is the harmonic mean over directions.", "The distance to the next band is the least at one k-point, among the states within 0.1 eV of the edge.", "Coordinates of k are in the reciprocal axes of the conventional cell.", "The remaining notes are on the crystal's structure and ground state.", "In a wide-gap oxide of Ti, V, Nb, Ta, Mo or W, the gap in r²SCAN is typically 0 to 15% below the measured edge of absorption, by our tests."], "values": {"electron_mass_mₑ": 1.1, "electron_masses_by_direction_mₑ": {"along b": 0.74, "along c": 1.2, "along a": 1.8}, "electron_density_of_states_mass_mₑ": 1.1, "effective_density_of_conduction_states_at_300_K_per_cm3": 2.9e+19, "conduction_bottom_at": "Γ", "distance_to_the_next_conduction_band_eV": 0.22, "hole_mass_mₑ": 2.4, "hole_masses_by_direction_mₑ": {"along c": 1.9, "along b": 2.6, "along a": 3.1}, "hole_density_of_states_mass_mₑ": 4.5, "effective_density_of_valence_states_at_300_K_per_cm3": 2.4e+20, "valence_top_at": "zone-boundary point k = (0, 0.5, 0)", "distance_to_the_next_valence_band_eV": 0.0}, "structure": {"cell": {"a": 7.579, "b": 3.996, "c": 9.766}, "sites": [["Cs", "2a", 0, 0.0305, 0], ["Nb", "2a", 0, 0.3859, 0.3897], ["B", "4b", 0.1632, 0.5111, 0.678], ["O", "2a", 0, 0.5346, 0.7439], ["O", "2a", 0, 0.937, 0.3889], ["O", "4b", 0.1765, 0.4408, 0.5429], ["O", "4b", 0.191, 0.4346, 0.2551]], "relaxed_in": "r²SCAN", "starting_structure": "a measured one from the Crystallography Open Database"}, "ground_state": {"method": "r²SCAN", "program": "dft", "energy_above_hull_meV_per_atom": 0, "magnetic_order": "none"}, "run_times": {"this_property": ["r²SCAN single point with band energies, 6 runs (20 atoms, 36 k-points): from 8 s (bands at 40 k-points) to 21 s (bands at 320 k-points) on 16 vCPUs (AMD EPYC), summing to 1.7 min.", "r²SCAN single point with band energies (20 atoms, 36 k-points, bands at 1 k-point): 14 s on 4 vCPUs (AMD EPYC).", "BoltzTraP2, band interpolation and Boltzmann transport (20 atoms, 10 bands, 628 irreducible k-points): 14 s on 4 vCPUs (AMD EPYC).", "Together these used 29 vCPU-minutes."]}}